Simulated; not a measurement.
{"formula": "RbVO2(SO4)", "space_group": "P2_12_12_1", "property": "electronic permittivity and Born charges", "method": {"name": "HSE06 perturbation theory, with the ions held, on the structure from r²SCAN", "program": "dft", "known_error": "In our tests of HSE06 on 19 crystals without moments, the electronic permittivity was typically 2% from the measured one, and at worst 35% too low."}, "notes": ["The indices and the reflectance, at normal incidence, hold well below the gap and above the vibrations, and the polarisability is by Clausius and Mossotti's relation. A single permittivity is a mean over directions, and the single index and the reflectance follow from the mean electronic permittivity. The principal indices are listed lowest first, and the birefringence is their spread.", "Tensors have x along a and y in the plane of a and b, and a Born tensor is that of the atom at its site's listed position, with a row for each direction of the field. An element's sites are numbered in the structure's order.", "The structure's stability wasn't tested in HSE06.", "The remaining notes are on the crystal's structure and ground state.", "The gap in r²SCAN is typically 20 to 30% too narrow, by our tests."], "structure": {"cell": {"a": 5.52, "b": 8.927, "c": 10.956}, "sites": [["Rb", "4a", -0.0065, 0.1887, 0.3481], ["V", "4a", 0.0391, 0.1517, 0.9433], ["S", "4a", 0.0193, 0.5487, 0.7849], ["O", "4a", 0.047, 0.3891, 0.8029], ["O", "4a", 0.0335, 0.6387, 0.894], ["O", "4a", 0.0401, 0.9996, 0.0181], ["O", "4a", 0.1763, 0.7625, 0.4836], ["O", "4a", 0.2024, 0.6028, 0.6893], ["O", "4a", 0.2107, 0.0823, 0.7872]], "relaxed_in": "r²SCAN", "starting_structure": "a calculated one from the Materials Project"}, "values": {"electronic_permittivity": 2.94, "refractive_index": 1.71, "principal_refractive_indices": [1.668, 1.677, 1.795], "birefringence": 0.127, "reflectance_below_the_gap": 0.069, "electronic_polarisability_Å3_per_formula_unit": 12.6, "electronic_permittivity_tensor": [[3.22, 0, 0], [0, 2.78, 0], [0, 0, 2.81]], "born_charges_e": [{"site": "Rb", "mean": 1.34, "tensor": [[1.34, 0.01, 0.05], [0.01, 1.4, 0.01], [0.01, -0.17, 1.27]]}, {"site": "V", "mean": 4.98, "tensor": [[6.87, -0.43, -0.43], [0.24, 4.23, 0.56], [0.28, 0.6, 3.84]]}, {"site": "S", "mean": 3.36, "tensor": [[2.12, -0.18, 0.15], [-0.22, 3.69, -0.9], [0.26, -0.64, 4.27]]}, {"site": "O1", "mean": -1.39, "tensor": [[-0.75, 0.19, -0.01], [0.18, -2.3, 0.38], [-0.08, 0.79, -1.12]]}, {"site": "O2", "mean": -1.32, "tensor": [[-0.77, -0.03, -0.07], [-0.02, -1.22, -0.13], [-0.08, -0.52, -1.96]]}, {"site": "O3", "mean": -1.17, "tensor": [[-0.6, 0.12, -0.09], [-0.01, -1.95, 0.81], [-0.05, 0.58, -0.95]]}, {"site": "O4", "mean": -2.77, "tensor": [[-5.47, -2.97, 1.95], [-1.7, -1.69, 0.72], [1.32, 0.83, -1.15]]}, {"site": "O5", "mean": -1.5, "tensor": [[-1.29, -0.04, -0.07], [0.05, -1.07, 0.72], [-0.12, 0.51, -2.15]]}, {"site": "O6", "mean": -1.53, "tensor": [[-1.45, -0.08, -0.09], [-0.09, -1.09, -0.7], [-0.18, -0.48, -2.05]]}]}, "ground_state": {"method": "r²SCAN", "program": "dft", "energy_above_hull_meV_per_atom": 0, "magnetic_order": "none"}, "run_times": {"this_property": ["HSE06 single point (36 atoms, 8 k-points): 44 s on 16 vCPUs (Intel Xeon).", "HSE06 DFPT permittivity and Born charges with their ground state (36 atoms, 8 k-points, further k-points of its own for the field's response): 3.4 min on 32 vCPUs (Intel Xeon).", "Together these used 2.0 vCPU-hours."]}}